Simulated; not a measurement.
{"formula": "Cs3NaNp3S8", "space_group": "R-3m", "property": "Bader charges", "method": {"name": "r²SCAN+rVV10, with Bader's analysis of the density", "program": "our DFT code", "known_error": "In our tests on over 100 crystals, our DFT code's and VASP's mean charges of an element differed by 0.01 e in the median, and by about 0.3 e at most, in perchlorates, where our DFT code's match a calculation with all the electrons."}, "notes": ["Sites are numbered by element in the order of the structure's list, and are given only where an element's atoms differ by 0.05 e or more.", "A Bader charge is not an oxidation state: in a salt it's usually smaller, and in an alloy it also counts how the atoms share the space.", "Our own script averages the atoms' charges, and gives any maximum of the density on a bond between two like atoms of a non-metal or metalloid to those atoms.", "The values leave out spin–orbit coupling.", "The remaining notes are on the crystal's structure and ground state.", "A partly filled 5f shell has several states in r²SCAN, and a calculation can end in one that is up to 0.1 eV per atom above the lowest, with another gap and another ranking of the magnetic orders.", "The ground state's moments on neptunium are the spins alone, without the orbital moments that spin–orbit coupling brings. The real moments on neptunium, and their order, may be quite different, or they may vanish.", "r²SCAN puts the filled 5f levels of neptunium too high and the empty ones too low, so the real gap may be much wider than r²SCAN's.", "With spin–orbit coupling a gap in r²SCAN+rVV10 is usually too narrow, so it needn't be nearer the real one than the gap without.", "r²SCAN+rVV10 can choose the wrong magnetic order, or give one to a crystal that really has none."], "structure": {"cell": {"a": 8.138, "c": 23.971}, "sites": [["Cs", "9d", 0.5, 0, 0.5], ["Na", "3a", 0, 0, 0], ["Np", "9e", 0.5, 0, 0], ["S", "6c", 0, 0, 0.2717], ["S", "18h", 0.1554, 0.8446, 0.6072]], "relaxed_in": "r²SCAN+rVV10", "starting_structure": "a calculated one from the Alexandria database"}, "values": {"mean_charges_e": {"Cs": 0.81, "Na": 0.86, "Np": 2.05, "S": -1.18}, "charges_of_unlike_sites_e": {"S1": -1.22, "S2": -1.16}, "mean_basin_volumes_Å3": {"Cs": 37.3, "Na": 9.1, "Np": 19.4, "S": 33.1}}, "ground_state": {"method": "r²SCAN+rVV10", "program": "our DFT code", "energy_above_hull_meV_per_atom": 32, "magnetic_order": "ferrimagnetic"}, "notes_on_the_results": {"notes": ["The basins leave out 3% of the cell, where the density is under 0.001 electrons per bohr³."]}, "run_times": {"this_property": ["Our DFT code, r²SCAN+rVV10 single point with Bader charges (15 atoms, 108 k-points, spin-polarised): 6.1 min on 16 vCPUs (Intel Xeon)."]}}